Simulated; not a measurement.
{"formula": "ZnF2", "space_group": "P4_2/mnm", "property": "the optical frequencies, with the atoms that move in each", "method": {"name": "lattice dynamics at Γ, starting from the crystal as relaxed in RPBE", "program": "our DFT code", "run_in": "RPBE", "as_run": ["Our DFT code calculated the vibrations at Γ by perturbation theory in RPBE, for the relaxed crystal."], "in_general": "The harmonic frequencies at the zone centre of the primitive cell are calculated in the ground state's own method and magnetic order, for a metal or an insulator. They leave out the longitudinal shift, anharmonicity and the rest of the zone, so they can't show that a crystal is stable. Against 15 or more crystals' measurements, r²SCAN's and HSE06's highest frequency was typically 2 or 3% off, more if soft. Our DFT code gives the force constants, or VASP the forces on displaced atoms, from which our own scripts take them. The scripts impose the crystal's symmetry and the acoustic sum rule, and find the modes."}, "notes": ["Our DFT code calculated the vibrations at Γ by perturbation theory in RPBE, for the relaxed crystal."], "values": {"lowest_optical_vibration_at_Γ_in_cm⁻¹": 80, "highest_vibration_at_Γ_without_the_longitudinal_shift_in_cm⁻¹": 454}, "structure": {"cell": {"a": 4.898, "c": 3.206}, "sites": [["Zn", "2a", 0, 0, 0], ["F", "4f", 0.3058, 0.3058, 0]], "relaxed_in": "RPBE", "starting_structure": "a measured one from the Crystallography Open Database"}, "notes_on_the_results": {"notes": ["Optical vibrations at Γ in cm⁻¹, each with the element that has the largest share of its kinetic energy: 80 (100% F), 112 (86% Zn), 158 (×2, 70% F), 204 (×2, 100% F), 205 (×2, 93% Zn), 238 (100% F), 256 (63% F), 283 (100% F), 311 (86% F), 317 (×2, 86% F), 454 (100% F). In a polar crystal these are the transverse frequencies.", "Each element's frequency in cm⁻¹, if one of its atoms moved in every primitive cell, all in step, with the other atoms held, as a root mean square over sites and directions: Zn 168 and F 254. That leaves out the forces between an atom and its own copies, the nearest 3.2 Å away, so an atom that moved alone could be far faster. The root mean square of all the frequencies at Γ, with the three acoustic ones as zero, is 229 cm⁻¹."]}, "run_times": {"this_calculation": ["Our DFT code, RPBE DFPT Γ-point phonons with their ground state (6 atoms, 175 k-points): 33 s on 4 vCPUs (Intel Xeon)."]}}